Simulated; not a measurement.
{"property": "XPS core-level shifts at a defect", "host": "zinc-blende GaP", "formula": "GaP", "space_group": "F-43m", "defect": "an interstitial Ga", "symbol": "Ga_i(+3)", "charge": 3, "series": ["Core-level shifts of the host's atoms around native defects in zinc-blende GaP"], "method": "Every value is calculated by DFT, and not measured, in the plane-wave PAW program VASP 6.6.1. The cell has 216 sites, on a lattice from r²SCAN in our DFT code, with one mean-value k-point, a cutoff of 410 eV, a finer grid for the density than usual and the PAW files Ga_GW and P_GW. The Ga that gets a hole has Ga_d_GW instead, whose d shell is in the valence, both with the hole and without, but not in the relaxation or the table of atoms. The start is the lowest state of this charge in an earlier search of many sites, shapes and spins, in r²SCAN and HSE06. Its relaxation is in the meta-GGA r²SCAN, as a closed shell. That state's bonds, charges and core levels are used to choose at most three atoms, within 5.5 Å of the defect. On that structure, r²SCAN, the screened hybrid HSE06 and the GGA PBEsol give each one's binding energy as the difference of two total energies (ΔSCF), without and with a whole core hole. Its electron leaves the cell, the valence electrons relax, and the atoms and the other core electrons are held. The hole has no spin, and there is no spin–orbit coupling. Such an energy holds a constant of the PAW file, so only its shift is given, from a reference in the same supercell. Our own code aligns each cell with the perfect one by its far atoms' core levels, and takes out the potential of a charged defect's images, as Kumagai and Oba's point charges (Phys. Rev. B 89, 195205) in the crystal's calculated static permittivity. Bader charges are from critic2, with the smooth valence density summed in the whole density's basins, so they can differ from all-electron ones. The warm-ups start from neutral atoms' density, which in a charged cell draws a harmless warning from VASP's mixer (BRMIX).", "definitions": "A positive shift is to a higher binding energy. It's that between two peaks of one sample, with one Fermi level, in the limit of few defects. A defect that moves the Fermi level also moves all the peaks together, which isn't counted. A charged defect's own potential is counted, with no screening by free carriers or by a nearby defect of the other sign. The initial-state part is from the Kohn–Sham core level in the ground state, and the screening part is the rest, which is negative where the electrons screen the hole better than at the reference. The final state is the one that an SCF with a closed shell reached, and there are no satellites, widths or intensities. Few atoms lie beside a dilute defect, so a shift doesn't show that its peak could be seen. A small v is a vacancy.", "lab_check": "This method missed its lab check, whose mark was a mean miss of 25%. On 36 shifts of a host's atom with one or two known bonds changed, r²SCAN's mean miss was 0.63 eV, or 56% of the measured shifts' mean size (59% in HSE06 and 52% in PBEsol). Of the 34 that were measured at 0.3 eV or more, it gave 33 the right sign and 1 almost no shift, but it gave the smaller shift of Si–H in silicon the wrong sign. All are lines of O, C, Si, Ge or As, so no metal's line was checked, and none was measured at a lone defect in a bulk crystal. They are of the same bond at a surface, at an interface or in a film, where its strain, screening and charge differ. Our shift was too large in 13 of the 14 where our defect was charged (mostly O–H), and too small in 15 of the 22 where it was neutral. On 6 shifts between two forms of a guest, mostly in heavily doped or implanted samples, r²SCAN's mean miss was 2.55 eV (89%), with every sign right. Most of that miss is from two shifts in SiO₂ between forms of opposite charge, which it made about 2.5 times too large.", "known_error": "In our tests in r²SCAN, a cell about twice as large moved 35 shifts at 16 charged defects by a mean 0.02 eV (1.5% of their mean size) and at most 0.08, and 12 shifts at 6 neutral ones by a mean 0.04 eV (6%) and at most 0.15, at a deep defect in silicon. A cutoff of 600 eV with harder PAW files for the light elements moved 20 shifts by a mean 0.01 eV (0.7%). Like atoms' core levels in the perfect cells differ by up to 0.04 eV, and mostly by under 0.01, so a shift of under 0.1 eV means little. Searching 47 defects again, with three times the random moves, found a state that was over 0.1 eV lower at 5 of their 154 stable charges (3%), all in oxides.", "notes": ["With one k-point, atoms that should be alike beside a deep defect in silicon can differ in their places and shifts, and the most shifted of them is the one given. This host has shown the same error.", "In our tests on a few gas molecules, the frozen core of this PAW file for P made P 2p shifts about 8% larger than all-electron ΔSCF's in PySCF."], "lines": [{"line": "Ga 2p", "atom": "Ga1", "which": "part of the defect itself, on no site of Ga's own or sharing one", "neighbours_in_r²SCAN": "4 P at 2.38 Å and 6 Ga at 2.89 Å", "Bader_charge_in_r²SCAN_e": 0.83, "against": "the line of Ga in the perfect crystal", "no_value": {"r²SCAN": "With the core hole, a level was partly filled."}}, {"line": "P 2p", "atom": "P5", "which": "of the P at and around the defect, the one with the largest initial-state shift, which is on or near a site of its own, 2.4 Å from the nearest part of the defect", "neighbours_in_r²SCAN": "5 Ga at 2.38 to 2.53 Å", "Bader_charge_in_r²SCAN_e": -0.89, "against": "the line of P in the perfect crystal", "note": "With the hole the lowest empty level lies only 0.14 eV in PBEsol above the highest filled one, at this k-point. So some charge may have fallen towards that hole, or another final state may lie close by, and this shift is less sure.", "shift_eV": {"r²SCAN": 1.2, "HSE06": 1.23, "PBEsol": 1.12}, "agreement_between_methods": "The three methods agree on the sign. They span 0.11 eV, or 9% of their mean size.", "parts_in_r²SCAN_eV": {"initial_state": 1.3, "screening": -0.1}, "alignment_and_images_included_in_r²SCAN_eV": 0.65, "reference_sites_in_r²SCAN": [{"neighbours": "4 Ga at 2.36 Å", "Bader_charge_e": -0.8}]}], "structure_in_r²SCAN": {"shape": "One Ga lies between the sites, with 4 P at 2.38 Å and 6 Ga at 2.89 Å.", "largest_force_eV_per_Å": 0.02, "triplet_above_the_closed_shell_at_this_structure_and_k_point_eV": 0.7, "nearest_and_most_shifted_atoms": {"columns": "atom, x, y and z (Å from the defect's middle), Bader charge (e), and initial-state shift (eV; Ga 2p and P 2p) from its own site in the perfect crystal, or for one of the defect's own atoms from its reference. The initial-state shifts of Ga are rough here, with the d shell frozen, which has moved them by up to 0.6 eV, or more than their size", "rows": ["Ga1 0.000 0.000 0.000 +0.83 +2.06", "P2 -1.373 -1.373 -1.373 -0.89 +1.30", "P3 -1.373 1.374 1.374 -0.89 +1.30", "P4 1.374 1.374 -1.373 -0.89 +1.30", "P5 1.375 -1.374 1.375 -0.89 +1.30", "Ga6 0.000 -2.890 0.001 +0.79 +1.20", "Ga7 2.890 0.001 0.001 +0.79 +1.20", "Ga8 -0.001 0.001 -2.890 +0.79 +1.20", "Ga9 0.000 0.001 2.891 +0.79 +1.20", "Ga10 -2.891 0.001 -0.001 +0.79 +1.20", "Ga11 -0.001 2.891 -0.001 +0.79 +1.20", "P12 1.390 -1.390 -4.122 -0.77 +0.77", "P13 -4.123 -1.390 1.390 -0.77 +0.77", "P14 1.390 4.123 1.390 -0.77 +0.77", "P15 4.124 -1.391 -1.389 -0.77 +0.77", "P16 1.391 -4.124 -1.389 -0.77 +0.77"]}, "primitive_cell_Å": ["2.7260 -2.7260 0.0000", "-2.7260 0.0000 -2.7260", "2.7260 2.7260 0.0000"], "supercell_matrix": [[-3, -6, -3], [-3, 0, 3], [-3, 0, -3]], "nearest_image_Å": 16.4}, "run_times": ["r²SCAN relaxation in VASP, with core levels and a triplet's single point (217 atoms): 1,286 s on 16 vCPUs (Intel Xeon).", "r²SCAN relaxation of the perfect cell in VASP, with core levels (216 atoms): 505 s on 16 vCPUs (AMD EPYC).", "r²SCAN single point in VASP, and its Bader charges in critic2, 2 runs (216 to 217 atoms): 823 to 1,505 s each on 16 vCPUs (AMD EPYC).", "r²SCAN single points without a core hole and with each, in VASP, from a semilocal warm-up, 4 runs (216 to 217 atoms): 825 to 1,130 s each on 16 vCPUs (AMD EPYC, Intel Xeon).", "HSE06 single point without a core hole, in VASP, from a semilocal warm-up, 2 runs (216 to 217 atoms): 2,144 to 2,270 s each on 16 vCPUs (AMD EPYC).", "HSE06 single point with a core hole, in VASP, from a semilocal warm-up, 2 runs (216 to 217 atoms): 1,854 to 2,580 s each on 16 vCPUs (AMD EPYC).", "PBEsol single points without a core hole and with each, in VASP, from a semilocal warm-up, 2 runs (216 to 217 atoms): 544 to 644 s each on 16 vCPUs (AMD EPYC, Intel Xeon).", "PBEsol single point without a core hole, in VASP, from a semilocal warm-up (216 atoms): 176 s on 16 vCPUs (Intel Xeon)."]}